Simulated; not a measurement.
{"formula": "Ba3Dy2P4S16", "space_group": "Pbcn", "property": "relaxed structure and ground state", "method": {"name": "r²SCAN0", "program": "our DFT code", "in_general": "The crystal is relaxed with density functional theory in our DFT code, a plane-wave PAW code, using r²SCAN0, a hybrid of r²SCAN with a quarter of exact exchange, with spin. DFT starts from a learned potential's guess (PET-MAD or PET-OMat) where that lies near the starting structure, and from the starting structure too where the guess goes far. A few collinear magnetic orders are tried wherever a moment survives, and the relaxation keeps the starting symmetry unless such an order lowers it. All this is at 0 K, for perfectly ordered crystals, without zero-point energy, spin–orbit coupling, a Hubbard U or long-range dispersion forces. Here r²SCAN relaxes each crystal first and searches its magnetic orders. r²SCAN0 then relaxes it again on a coarser k-mesh, and its energy is corrected to the usual mesh by the change that r²SCAN shows between the two. In HSE06, where we tested it, that leaves an error of about 2 meV per atom in an insulator, and up to 20 in a metal. Where both functionals give a crystal no moments and a gap of over 0.15 eV, and r²SCAN shows that the coarser mesh displaces its structure, that is corrected in the same way.", "caveats": ["Here k is in the reciprocal axes of the conventional cell. r²SCAN0 is meant for wide gaps. In our tests, those that it put under 5 eV were 0.8 eV too wide on average.", "Holding 4f in the core can leave false steps in formation energy against La and Lu, which keep it in the valence. We haven't measured them in r²SCAN0. A frozen 4f shell overstates the lanthanides' contraction. In our r²SCAN tests against measured cells, insulators' volumes were typically 2% too large with Pr or Nd and 1 to 2% too small with Dy to Tm, against 0.5% too large with Y, La or Lu.", "Our PAW files hold the 4f electrons of Dy in the core, as those of a trivalent ion, so its 4f moments and levels are left out unless a method treats that shell by name."]}, "notes": ["Dy is calculated as trivalent, with its 4f electrons held in the core, so their moment and levels are left out. Its PAW file is pslibrary's, regenerated by Quantum ESPRESSO 7.5's atomic code with an added f projector that was set by agreement with VASP.", "Holding 4f in the core can leave false steps in formation energy against La and Lu, which keep it in the valence. We haven't measured them in r²SCAN0. A frozen 4f shell overstates the lanthanides' contraction. In our r²SCAN tests against measured cells, insulators' volumes were typically 2% too large with Pr or Nd and 1 to 2% too small with Dy to Tm, against 0.5% too large with Y, La or Lu."], "values": {"volume_Å3_per_atom": 25.22, "density_g_per_cm3": 3.62, "formation_energy_eV_per_atom": -1.457, "band_gap_eV": 4.38, "least_direct_gap_eV": 4.4, "magnetic_order_without_4f_moments": "none"}, "structure": {"cell": {"a": 19.248, "b": 10.335, "c": 12.678}, "sites": [["Ba", "4c", 0, 0.1171, 0.25], ["Ba", "8d", 0.227, 0.2097, 0.608], ["Dy", "8d", 0.0734, 0.3721, 0.8876], ["P", "8d", 0.1023, 0.4958, 0.1399], ["P", "8d", 0.1311, 0.0641, 0.9512], ["S", "8d", 0.0168, 0.3888, 0.0994], ["S", "8d", 0.0326, 0.1203, 0.915], ["S", "8d", 0.0685, 0.3211, 0.6696], ["S", "8d", 0.147, 0.0708, 0.1111], ["S", "8d", 0.1499, 0.113, 0.3941], ["S", "8d", 0.1513, 0.4347, 0.2689], ["S", "8d", 0.1668, 0.4945, 0.5149], ["S", "8d", 0.1913, 0.2086, 0.886]], "relaxed_in": "r²SCAN0", "starting_structure": "a measured one from the Crystallography Open Database", "before_relaxation": {"space_group": "Pbcn", "cell": {"a": 19.112, "b": 10.265, "c": 12.602}, "sites": [["Ba", "4c", 0, 0.1194, 0.25], ["Ba", "8d", 0.2277, 0.2107, 0.6114], ["Dy", "8d", 0.0734, 0.3718, 0.887], ["P", "8d", 0.1025, 0.495, 0.1398], ["P", "8d", 0.1312, 0.0615, 0.9513], ["S", "8d", 0.0157, 0.3867, 0.0996], ["S", "8d", 0.0315, 0.1185, 0.9146], ["S", "8d", 0.0692, 0.3189, 0.6683], ["S", "8d", 0.1469, 0.0691, 0.1131], ["S", "8d", 0.1502, 0.1175, 0.3944], ["S", "8d", 0.1525, 0.433, 0.2695], ["S", "8d", 0.1681, 0.4938, 0.514], ["S", "8d", 0.1925, 0.207, 0.8854]]}}, "measured": ["The calculation began from the structure of COD 4000670 (Klawitter et al., Chemistry of Materials, 2005, doi:10.1021/cm051860n)."], "notes_on_the_results": {"notes": ["Relaxed Ba₃Dy₂P₄S₁₆: space group Pbcn, 100 atoms in the primitive cell, 25.22 Å³ per atom, 3.62 g/cm³", "Neighbours: Ba1 has 8 S at 3.28 to 3.42 Å [distorted BaS₈ cube]. Ba2 has 9 S at 3.24 to 3.59 Å. Dy has 8 S at 2.74 to 3.03 Å. P1 and P2 have 4 S at 1.99 to 2.06 Å. S1 and S3 have 1 P at 2.04 to 2.05 Å, 2 Dy at 2.82 to 3.03 Å and 1 Ba at 3.35 to 3.41 Å. S2 and S6 have 1 P at 1.99 to 2.03 Å, 1 Dy at 2.74 to 2.92 Å and 1 Ba at 3.28 to 3.45 Å. S4 has 1 P at 2.05 Å and 3 Ba (1 at 3.28, 1 at 3.32 and 1 at 3.37 Å). S5 has 1 P at 2.00 Å and 2 Ba at 3.25 and 3.42 Å. S7 and S8 have 1 P at 2.02 to 2.06 Å, 1 Dy at 2.78 to 2.83 Å and 2 Ba at 3.24 to 3.59 Å. The shortest Ba–P distance is 3.90 Å.", "Formation energy: −1.457 eV per atom, from bcc Ba (space group Im-3m), hcp Dy (space group P6_3/mmc, with weak ferromagnetic 5d moments in r²SCAN0), black P (space group Cmce; measured enthalpies usually start from red P or else from white P, which lies higher) and orthorhombic S₈ (space group Fddd).", "Magnetism: no moments. Dy's 4f moment is left out, since its 4f electrons are held in the core.", "r²SCAN had relaxed the crystal to 25.33 Å³ per atom.", "Band gap (r²SCAN0): 4.38 eV, indirect, from Γ to a point near k = (0.03, 0.27, 0.27). At their nearest, the two edges' k-points lie 0.21 Å⁻¹ apart. The least direct gap is 4.40 eV, at a point near k = (0, 0, 0.22). On this structure r²SCAN's gap is 2.79 eV, and its least direct gap is 2.80 eV. Here k is in the reciprocal axes of the conventional cell. r²SCAN0 is meant for wide gaps. In our tests, those that it put under 5 eV were 0.8 eV too wide on average."]}, "run_times": {"this_calculation": ["The learned potential PET-OMat, first guess at the structure, which DFT may not use (100 atoms): 16 s on 4 vCPUs (AMD EPYC).", "Our DFT code, r²SCAN single point, 4 runs (100 atoms): from 19 s (2 k-points) to 56 s (18 k-points) on 16 vCPUs (Intel Xeon), summing to 2.9 min.", "Our DFT code, r²SCAN relaxation (100 atoms, 4 k-points, 6 steps): 50 s on 16 vCPUs (AMD EPYC).", "Our DFT code, r²SCAN0 relaxation (100 atoms, 2 k-points, 5 steps): 2.5 h on 32 vCPUs (AMD EPYC).", "Our DFT code, r²SCAN single point with band energies, 3 runs (100 atoms, 4 k-points): from 74 s (bands at 17 k-points) to 2.4 min (bands at 36 k-points) on 16 vCPUs (Intel Xeon), summing to 5.1 min.", "Our DFT code, r²SCAN0 single point with band energies (100 atoms, 2 k-points, bands at 2 k-points): 64 min on 32 vCPUs (AMD EPYC).", "Together these used 115 vCPU-hours."]}}